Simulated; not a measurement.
{"formula": "Ca2Ni2P", "space_group": "C2/c", "property": "electric field gradients and quadrupole couplings", "method": {"name": "r²SCAN", "program": "our DFT code", "known_error": "In our tests on 74 crystals, 83 quadrupole couplings of various elements lay typically 10% from the measured ones, and within 25% four times in five, though small ones can be far off."}, "notes": ["The gradients are for atoms at rest. Vzz is the tensor's principal value of largest size. A coupling is the size of eQVzz/h, for the isotope's tabulated quadrupole moment Q (Stone, IAEA, INDC(NDS)-0833, 2021).", "The gradient at Ni is less sure than the known error says. In our repeats of gradients over 0.3 × 10²¹ V/m² that passed our other checks, our DFT code's and VASP's sizes differed by over a quarter at 17 of 48 sites of Ni and 12 of 44 of Ir, against 4% of all others."], "caution": "Some of these results are doubtful; see the notes after them.", "values": {"sites": {"Ca": {"Vzz_1e21_V_per_m2": 3.9, "asymmetry": 0.79, "Vzz_axis": "at 61° to its shortest bond (to Ni)", "isotope": "43Ca", "quadrupole_coupling_size_MHz": 3.84, "highest_NQR_line_MHz": 0.769}, "Ni": {"Vzz_1e21_V_per_m2": 5.17, "asymmetry": 0.66, "isotope": "61Ni", "quadrupole_coupling_size_MHz": 20.2, "highest_NQR_line_MHz": 10.8}, "P": {"Vzz_1e21_V_per_m2": -1.98, "asymmetry": 0.56}}}, "structure": {"cell": {"a": 8.903, "b": 5.44, "c": 7.494, "beta": 100.33}, "sites": [["Ca", "8f", 0.1568, 0.1118, 0.1589], ["Ni", "8f", 0.1152, 0.3772, 0.5033], ["P", "4e", 0, 0.5907, 0.25]], "relaxed_in": "r²SCAN", "starting_structure": "a calculated one from the Alexandria database"}, "ground_state": {"method": "r²SCAN", "program": "our DFT code", "energy_above_hull_meV_per_atom": 127, "magnetic_order": "none"}, "notes_on_the_results": {"notes": ["At Ni and P, a coarser mesh of k-points may change the gradient by up to a quarter, or by 0.04 × 10²¹ V/m² where it is small."]}, "run_times": {"this_property": ["Our DFT code, r²SCAN single point with electric field gradients, 2 runs (10 atoms): 16 s (1,008 k-points) and 48 s (2,304 k-points) on 16 vCPUs."]}}